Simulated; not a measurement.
{"formula": "RbLiCrTe3", "space_group": "P2_1/m", "property": "relaxed structure and formation energy", "method": {"name": "r²SCAN+rVV10", "program": "dft"}, "notes": ["A learned potential took the relaxation's first steps, and DFT finished it. No distortion of lower symmetry was looked for, except any that an order of spins or orbitals brings, so the crystal may be unstable against one.", "The values with spin–orbit coupling rest on a further run, with no atom moved and the spins started along c. All the others leave it out.", "The hull is built from a list of measured and predicted phases of these elements, in the same method. Most of those were relaxed by a learned potential and then loosely by DFT, which in a few left the potential's cell as it was.", "In our tests the cohesive energies of 22 transition metals missed by 0.4 eV per atom on average, and a compound carries its elements' errors in proportion.", "The states at the Fermi level are averaged over about 0.1 eV.", "A label such as Te1 counts that element's sites, in the structure's order.", "Our list of phases has no other structure of this formula, so none was compared.", "r²SCAN+rVV10 can give a metal moments that are too large, or that the real one lacks, and can choose the wrong order."], "caution": "Some of these results are doubtful; see the notes after them.", "structure": {"cell": {"a": 8.973, "b": 4.035, "c": 10.685, "beta": 114.22}, "sites": [["Rb", "2e", 0.0329, 0.25, 0.2845], ["Li", "2e", 0.5339, 0.25, 0.6087], ["Cr", "2e", 0.4765, 0.25, 0.152], ["Te", "2e", 0.3299, 0.25, 0.8724], ["Te", "2e", 0.6845, 0.25, 0.4251], ["Te", "2e", 0.7438, 0.25, 0.8725]], "relaxed_in": "r²SCAN+rVV10", "before_relaxation": {"source": "a calculated one from the Alexandria database", "space_group": "P2_1/m", "cell": {"a": 9.177, "b": 4.076, "c": 10.715, "beta": 114.29}, "sites": [["Rb", "2e", 0.0307, 0.25, 0.2801], ["Li", "2e", 0.5288, 0.25, 0.6071], ["Cr", "2e", 0.4775, 0.25, 0.1565], ["Te", "2e", 0.3378, 0.25, 0.875], ["Te", "2e", 0.6829, 0.25, 0.4262], ["Te", "2e", 0.7354, 0.25, 0.871]]}}, "values": {"formation_energy_eV_per_atom": -0.777, "energy_above_hull_meV_per_atom": 68, "cohesive_energy_eV_per_atom": 3.06, "band_gap_eV": 0.0, "states_at_fermi_level_per_eV_per_atom": 0.24, "unenhanced_sommerfeld_coefficient_mJ_per_K2_per_mol_of_atoms": 0.57, "density_g_per_cm3": 4.96, "volume_Å3_per_atom": 29.4, "magnetic_order": "ferromagnetic", "kind_of_order_is_decided_in_this_method": false, "net_moment_μB_per_formula_unit": 2.71, "formation_energy_with_spin_orbit_eV_per_atom": -0.778, "band_gap_with_spin_orbit_eV": 0.0, "states_at_fermi_level_with_spin_orbit_per_eV_per_atom": 0.27, "dimensions_of_bonding": 3, "is_polar": false, "nearest_neighbours_Å": {"Li–Te": 2.67, "Cr–Te": 2.73, "Rb–Te": 3.61}, "neighbours": {"Rb": "8 Te at 3.61 to 4.09 Å, 2 Rb at 4.03 Å and 2 Li at 4.10 Å", "Li": "4 Te (1 at 2.67, 2 at 2.73 and 1 at 2.80 Å), 2 Li at 2.94 Å and 2 Cr at 3.29 Å [LiTe₄ tetrahedron, angles 95 to 116°]", "Cr": "6 Te (1 at 2.73, 3 at 2.74 and 2 at 2.76 Å) and 2 Li at 3.29 Å [CrTe₆ octahedron, angles 84 to 104°]", "Te1": "3 Cr (1 at 2.73 and 2 at 2.74 Å) and 2 Rb at 3.61 Å", "Te2": "3 Li (2 at 2.73 and 1 at 2.80 Å), 1 Cr at 2.74 Å and 3 Rb (2 at 3.70 and 1 at 3.99 Å)", "Te3": "1 Li at 2.67 Å, 2 Cr at 2.76 Å and 3 Rb (2 at 3.70 and 1 at 4.09 Å)"}, "shortest_distances_of_other_pairs_Å": {"Cr–Cr": 3.99}, "lowest_mixture_of_other_formulas": [{"formula": "RbCr3Te5", "space_group": "C2/m", "share_of_atoms": 0.5, "formation_energy_eV_per_atom": -0.628, "structure_is_by_analogy": true}, {"formula": "Li2Te", "space_group": "Fm-3m", "share_of_atoms": 0.208, "formation_energy_eV_per_atom": -1.178, "structure_is_from": "the Materials Project"}, {"formula": "Rb2Te3", "space_group": "Pnma", "share_of_atoms": 0.208, "formation_energy_eV_per_atom": -0.872, "structure_is_from": "the Materials Project"}, {"formula": "RbLiTe", "space_group": "P4/nmm", "share_of_atoms": 0.083, "formation_energy_eV_per_atom": -1.252, "structure_is_by_analogy": true}], "energy_above_that_mixture_meV_per_atom": 68}, "notes_on_the_results": {"notes": ["Through its 4 Te, Li shares edges with 2 Li and 2 Cr, and corners with 2 Li (Li–Te–Li 95°) and 1 Cr. Through its 6 Te, Cr shares edges with 2 Li and 4 Cr, and a corner with 1 Li. That count leaves out Rb.", "The formation energy is relative to bcc Rb, bcc Li, antiferromagnetic bcc Cr and trigonal Te.", "The magnetic order is undecided, since the lowest states are too close to rank with confidence.", "Its electrons could fill whole bands, but these overlap the next by at least 1.25 eV."], "on_the_method": {"known_error": "On compounds with a large volume per atom in our tests, it missed measured formation enthalpies by 0.06 eV per atom and volumes by 1.7% on average. Its competing phases and elements may have used any of our builds. Put on one zero, their energies agreed within 0.13 meV per atom in nine of ten, but about one magnetic run in fifty ended in another state."}}, "run_times": {"relaxation_and_ground_state": ["The learned potential PET-OMat, first guess at the structure, which DFT may not use (12 atoms): 8 s on 4 vCPUs (AMD EPYC).", "r²SCAN+rVV10 single point (12 atoms, 32 k-points, spin-polarised): 39 s on 4 vCPUs (Intel Xeon).", "r²SCAN+rVV10 single point, 16 runs (spin-polarised): from 13 s (12 atoms, 120 k-points, light settings) to 93 s (48 atoms, 50 k-points, light settings) on 16 vCPUs (Intel Xeon), summing to 9.0 min.", "r²SCAN+rVV10 relaxation (12 atoms, 120 k-points, spin-polarised, 6 steps): 37 s on 16 vCPUs (Intel Xeon).", "r²SCAN+rVV10 single point with band energies (12 atoms, 280 k-points, bands at 170 k-points, spin-polarised): 48 s on 16 vCPUs (Intel Xeon).", "r²SCAN+rVV10 single point with density of states (12 atoms, 70 k-points, 560-point k-mesh for the density of states, spin-polarised): 29 s on 16 vCPUs (Intel Xeon).", "r²SCAN+rVV10+SOC single point with density of states (12 atoms, 70 k-points, 560-point k-mesh for the density of states): 2.4 min on 16 vCPUs (Intel Xeon).", "Together these used 3.6 vCPU-hours."]}}